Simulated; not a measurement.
{"formula": "Cr2Rh9Pd", "space_group": "P4/mmm", "property": "Bader charges", "method": {"name": "r²SCAN, with Bader's analysis of the density", "program": "our DFT code", "known_error": "In our tests on over 100 crystals, our DFT code's and VASP's mean charges of an element differed by 0.01 e in the median, and by about 0.3 e at most, in perchlorates, where our DFT code's match a calculation with all the electrons."}, "notes": ["Sites are numbered by element in the order of the structure's list, and are given only where an element's atoms differ by 0.05 e or more.", "A Bader charge is not an oxidation state: in a salt it's usually smaller, and in an alloy it also counts how the atoms share the space.", "Our own script averages the atoms' charges, and gives any maximum of the density on a bond between two like atoms of a non-metal or metalloid to those atoms.", "Electrons between the atoms, as in an electride, count as an atom's unless the density has a maximum there.", "The remaining notes are on the crystal's structure and ground state.", "r²SCAN puts the magnetic metals Cr, Fe and Co too low in energy beside many of their compounds, so one that has been made can seem unstable, most of all where that element is among its competing phases.", "r²SCAN can give a metal moments that are too large, or that the real one lacks, and can choose the wrong order."], "values": {"mean_charges_e": {"Cr": 1.03, "Rh": -0.22, "Pd": -0.09}, "charges_of_unlike_sites_e": {"Rh1": -0.02, "Rh2": -0.33, "Rh3": -0.3, "Rh4": -0.17}, "mean_basin_volumes_Å3": {"Cr": 9.5, "Rh": 14.6, "Pd": 14.0}}, "structure": {"cell": {"a": 3.795, "c": 11.421}, "sites": [["Cr", "2g", 0, 0, 0.3332], ["Rh", "1c", 0.5, 0.5, 0], ["Rh", "2e", 0, 0.5, 0.5], ["Rh", "2h", 0.5, 0.5, 0.3355], ["Rh", "4i", 0, 0.5, 0.1719], ["Pd", "1a", 0, 0, 0]], "relaxed_in": "r²SCAN", "starting_structure": "a calculated one from the Alexandria database"}, "ground_state": {"method": "r²SCAN", "program": "our DFT code", "energy_above_hull_meV_per_atom": 17, "magnetic_order": "ferromagnetic"}, "run_times": {"this_property": ["Our DFT code, r²SCAN single point with Bader charges (12 atoms, 648 k-points, spin-polarised): 33 s on 16 vCPUs (AMD EPYC)."]}}